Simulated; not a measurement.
{"formula": "ZrTiZn4", "space_group": "Pmmm", "property": "a calculation that gave no result", "of": {"calculation": "magnetocrystalline anisotropy", "settings": {"functional": "r2SCAN", "self-consistent": false}}, "method": {"name": "magnetocrystalline anisotropy, for the crystal as relaxed in r²SCAN", "program": "dft"}, "notes": ["The remaining notes are on the crystal's structure and ground state.", "r²SCAN can give a metal moments that are too large, or that the real one lacks, and can choose the wrong order."], "structure": {"cell": {"a": 3.024, "b": 4.275, "c": 7.43}, "sites": [["Zr", "1a", 0, 0, 0], ["Ti", "1g", 0, 0.5, 0.5], ["Zn", "2s", 0.5, 0, 0.3389], ["Zn", "2t", 0.5, 0.5, 0.1735]], "relaxed_in": "r²SCAN", "starting_structure": "a calculated one from the Alexandria database"}, "ground_state": {"method": "r²SCAN", "program": "dft", "energy_above_hull_meV_per_atom": 66, "magnetic_order": "antiferromagnetic"}, "notes_on_the_results": {"notes": ["The anisotropy is not settled, since the spins' response to spin–orbit coupling could not be solved.", "The remaining notes are on the crystal's structure and ground state.", "The crystal lies 66 meV per atom above another structure of this formula, one from Alexandria in space group F-43m."]}, "run_times": {"this_calculation": ["r²SCAN single point with force-theorem magnetic anisotropy, stopped by an error (12 atoms, 256 k-points, spin-polarised): 38 s on 16 vCPUs (AMD EPYC)."]}}